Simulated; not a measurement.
{"property": "formation energy and charge levels of a defect in a 2D semiconductor or insulator", "host": "monolayer h-BN (honeycomb)", "formula": "BN", "defect": "vanadium (V) on a site of B", "symbol": "V_B", "series": ["Atoms on a site of B, in monolayer h-BN, with what is put in changing", "Monolayers with V on the site of a cation, with the host changing"], "method": "Plane-wave PAW DFT in our DFT code, on a free-standing monolayer that repeats only in its plane, with no symmetry and no vibrations. r²SCAN+rVV10 made 72 rough relaxations in a cell of 50 sites at one k-point, from different sites, remade bonds, random moves and net spins, and from the lowest neutral shapes among 120 relaxations in the learned potential PET-MAD and in another. r²SCAN+rVV10 relaxed the lowest few at each charge in the main cell of 162 sites at Γ, and HSE06, which has no dispersion here, relaxed the lowest few of those, and each charge's shape at the next. r²SCAN+rVV10 also tried HSE06's lowest. rev-vdW-DF2 relaxed only r²SCAN+rVV10's lowest, or failing that HSE06's. Each of these three functionals has its own lattice, which is held. Forces were brought under 0.025 eV/Å. The charges from −2 to +2 were tried. The screened hybrid is a single point on HSE06's structure. It is r²SCAN with a share of exact exchange that follows the sheet's calculated screening, from 18% at short range to 100% at long range. Spin–orbit coupling is only in the values that name it, which are single points with any moment along the normal. Each listed charge's lowest state in the main cell was tested by our DFT code's search for lower electronic states. A charged cell is corrected to a lone defect by our own form of the dielectric-slab correction (after Komsa and others, Phys. Rev. X 4, 031044), with r²SCAN+rVV10's static polarisabilities and the far atoms' potentials.", "lab_check_and_known_error": "This kind missed its lab check for levels, sites and ionisation energies, and passed it for the type of doping. The levels were measured by tunnelling in Mo and W dichalcogenides on substrates, while these sheets are free, and are themselves uncertain by 0.1 to 0.35 eV. With spin–orbit shifts added, HSE06's one-electron levels missed 21 measured depths by 0.30 eV on average (14% of the gap, against a mark of 10%), mostly by being shallower, and ordered 87% of clearly different pairs rightly. Its charge transition levels missed 12 by 0.29 eV (15%), the screened hybrid's by 0.27 (14%), and both ordered only 55% rightly. HSE06 had the measured type of doping in 24 of 26 cases, and the site, shape or spin in 10 of 14, some of them measured on thicker crystals, and two hosts' ionisation energies missed by 3% on average. Before doubtful measurements were set aside those were 25 of 29, 10 of 15 and, for three hosts, 6%. No formation energy was checked against a measurement. In r²SCAN+rVV10, and mostly in Mo and W dichalcogenides, a cell about twice as large moved formation energies and levels by 0.02 eV on average (under 1% of the mean energy or gap), though a shallow carrier's can move by 0.2. In that functional VASP repeated 49 formation energies to 0.02 eV on average (0.7% of their mean size), and 99 levels to under 0.01 eV (0.3% of the gap). In 59 cases from across this kind, a search with three times the starts found an HSE06 state that was over 0.1 eV lower (4% of a typical gap) at 10 of 195 charges, by up to 0.85 eV, though at none in a Mo or W dichalcogenide.", "definitions": "A defect counts as named while its guests stay near their sites and no other atom leaves its own by most of a bond. Other defects of the same atoms, such as swaps, weren't searched in full. Charge transition levels are thermodynamic, between the lowest shapes and spins found at each charge, and include the weakly screened energy of charging a sheet in vacuum. Of the band gaps, only the screened hybrid's and G₀W₀'s have that energy too, so a level just beyond another method's edge (a negative depth) can be inside a free sheet's gap. The screened hybrid's depths can be a few tenths of an eV too large, as its gap is mostly wider than G₀W₀'s and lacks spin–orbit coupling. A substrate or a dielectric would narrow the gap, and make donors and acceptors shallower. A carrier spreads over the cell if its mean weight on the outer half of the atoms is over 60% of that on all. A charge that is only such a carrier isn't counted, and a method that doesn't hold a charge has no value for its levels. A defect that is positive at mid-gap acts as a donor, and one that is negative as an acceptor, while a neutral one may still be a deep trap. There two charges are given where a level lies within 0.1 eV, and a neutral defect's spread carrier counts as given up. The screening length is 2π times the in-plane polarisability. One-electron levels are Kohn–Sham eigenvalues above that method's valence band, aligned by the far atoms with no charge correction. They're among the ten bands on either side of the last filled one, less those that spread over the cell. Without spin or spin–orbit coupling each holds two electrons. HSE06's solid reservoirs have r²SCAN+rVV10's cells, which are scaled to its own minimum unless they hold layers, chains or molecules. In a limit that is rich in one of the host's elements, the monolayer sets the other's, and no further compound is considered. A method in which the monolayer is unstable against its elements has no such limits. Heights count from the bent sheet, and nearest atoms are in Å from the defect's middle, with z along the normal. Moments are Hirshfeld's. A small v is a vacancy.", "notes": ["The bottom of this sheet's conduction band is a weakly bound state near the vacuum level, so depths from it are less sure.", "HSE06 suits metals poorly, so its formation energies that rest on metallic vanadium are less sure, though the levels don't rest on that. In HSE06, r²SCAN+rVV10 and rev-vdW-DF2 that metal has a cohesion of about 3.5, 4.9 and 5.6 eV an atom.", "V_B(+1) bends or strains the whole cell, so its energy depends on the cell's size.", "V_B(-1) bends or strains the whole cell, so its energy depends on the cell's size.", "In HSE06 the level to the charge +2 lies well inside the valence band, and isn't listed.", "At the charge -2, HSE06 didn't hold a further electron at the defect."], "host_values": {"lattice_constants_Å": {"HSE06": [2.495], "r²SCAN+rVV10": [2.499], "rev-vdW-DF2": [2.509]}, "bonds_in_HSE06_Å": {"B–N": [1.44]}, "band_gap_eV": {"HSE06": 5.67, "screened hybrid": 7.72, "r²SCAN+rVV10": 5.21, "rev-vdW-DF2": 4.36, "r²SCAN+rVV10 with spin–orbit coupling": 5.21, "G₀W₀ from r²SCAN, on HSE06's structure": 7.34}, "valence_band_from_the_vacuum_eV": {"HSE06": -6.57, "screened hybrid": -7.85, "r²SCAN+rVV10": -6.04, "rev-vdW-DF2": -5.97, "r²SCAN+rVV10 with spin–orbit coupling": -6.04}, "static_screening_length_in_r²SCAN+rVV10_Å": 8.6, "formation_energy_eV_per_formula_unit": {"HSE06": -2.67, "r²SCAN+rVV10": -2.69, "rev-vdW-DF2": -2.55}}, "formation_energy_when_neutral_eV": {"caution": "Some of these results are doubtful; see the notes after them.", "from non-magnetic bcc V and α-B": {"HSE06": 3.87, "r²SCAN+rVV10": 4.48, "rev-vdW-DF2": 4.83}, "on the two limits": "They are lower bounds, since a guest's own compounds with the host's elements may form first, which can raise them by several eV.", "B-rich, with V from non-magnetic bcc V": {"HSE06": 3.87, "r²SCAN+rVV10": 4.48, "rev-vdW-DF2": 4.83}, "N-rich, with V from non-magnetic bcc V": {"HSE06": 1.2, "r²SCAN+rVV10": 1.79, "rev-vdW-DF2": 2.28}, "notes_on_the_results": {"caution": ["The defect bends or strains the whole cell, so its energies depend on the cell's size, and a substrate would change them."]}}, "charge_with_the_Fermi_level_at_mid_gap": {"HSE06": "0", "screened hybrid": "0", "r²SCAN+rVV10": "0", "rev-vdW-DF2": "0"}, "charges_stable_within_the_gap": {"HSE06": [1, 0, -1], "screened hybrid": [1, 0, -1]}, "charge_transition_levels": [{"transition": "(+1/0)", "from_the_vacuum_eV": {"HSE06": -5.65, "screened hybrid": -5.81, "r²SCAN+rVV10": -5.31, "rev-vdW-DF2": -5.23, "r²SCAN+rVV10 with spin–orbit coupling": -5.31}, "above_the_valence_band_eV": {"HSE06": 0.92, "screened hybrid": 2.04, "r²SCAN+rVV10": 0.73, "rev-vdW-DF2": 0.75, "r²SCAN+rVV10 with spin–orbit coupling": 0.73}, "below_the_conduction_band_eV": {"HSE06": 4.75, "screened hybrid": 5.68, "r²SCAN+rVV10": 4.48, "rev-vdW-DF2": 3.62, "r²SCAN+rVV10 with spin–orbit coupling": 4.48}}, {"transition": "(0/-1)", "from_the_vacuum_eV": {"HSE06": -2.35, "screened hybrid": -2.49, "r²SCAN+rVV10": -2.3, "rev-vdW-DF2": -2.35, "r²SCAN+rVV10 with spin–orbit coupling": -2.3}, "above_the_valence_band_eV": {"HSE06": 4.22, "screened hybrid": 5.36, "r²SCAN+rVV10": 3.74, "rev-vdW-DF2": 3.62, "r²SCAN+rVV10 with spin–orbit coupling": 3.74}, "below_the_conduction_band_eV": {"HSE06": 1.45, "screened hybrid": 2.36, "r²SCAN+rVV10": 1.46, "rev-vdW-DF2": 0.74, "r²SCAN+rVV10 with spin–orbit coupling": 1.46}}], "agreement_of_the_methods": "HSE06, r²SCAN+rVV10 and rev-vdW-DF2 agree on the sign of the formation energy from the elements, and span 0.96 eV, or 20% of the largest. HSE06, screened hybrid, r²SCAN+rVV10 and rev-vdW-DF2 agree on its charge at mid-gap. From the vacuum, the 4 functionals' (+1/0) levels span 0.58 eV, or 10% of HSE06's gap. From the vacuum, the 4 functionals' (0/-1) levels span 0.19 eV, or 3% of HSE06's gap.", "states": [{"charge": 1, "method": "HSE06", "net_spin_μB": 1, "structure": "One V lies 0.90 Å along the normal from a site of B, with 3 N at 1.75 Å and 6 B at 2.77 Å. The sheet bends by 0.8 Å across the cell.", "largest_moments_μB": ["V 1.01"], "Bader_charges_e": ["V +1.82"], "one_electron_levels_in_the_gap_eV": {"HSE06": ["2.24 (×2): up, empty, 69% on V, 19% on N, 12% on B", "3.74 (×2): up, empty, 59% on V, 31% on N, 10% on B", "4.59: up, empty, 55% on V, 28% on N, 18% on B", "5.51: up, empty, 76% on B, 24% on N", "2.76 (×2): down, empty, 71% on V, 17% on N, 12% on B", "3.20: down, empty, 82% on V, 14% on N, 5% on B", "4.12 (×2): down, empty, 59% on V, 30% on N, 11% on B", "5.29: down, empty, 35% on N, 33% on B, 32% on V", "5.51: down, empty, 76% on B, 24% on N"], "r²SCAN+rVV10 with spin–orbit coupling": ["1.20 (×2): empty", "1.69 (×2): empty", "2.39: empty", "2.87 (×2): empty", "3.27 (×2): empty", "4.02: empty", "4.67: empty", "4.76 (×2): empty", "5.02 (×4): empty", "5.14 (×2): empty"]}, "charge_correction_eV": 0.93, "nearest_atoms": ["V 0.00 0.00 1.64", "N 0.00 1.61 0.95", "N 1.40 -0.81 0.95", "N -1.40 -0.81 0.96", "B 1.29 -2.23 0.64", "B 2.58 0.00 0.64", "B -1.29 2.23 0.64", "B 1.29 2.23 0.64", "B -2.58 0.00 0.65", "B -1.29 -2.23 0.65", "N 2.51 1.45 0.59", "N 0.00 -2.90 0.59", "N -2.51 1.45 0.59"]}, {"charge": 0, "method": "HSE06", "net_spin_μB": 2, "structure": "One V lies 1.10 Å along the normal from a site of B, with 3 N at 1.83 and 1.85 (×2) Å and 6 B at 2.82 Å. The sheet bends by 0.9 Å across the cell.", "largest_moments_μB": ["V 1.90"], "Bader_charges_e": ["V +1.60"], "one_electron_levels_in_the_gap_eV": {"HSE06": ["1.04: up, filled, 61% on V, 28% on N, 11% on B", "1.08: up, filled, 69% on V, 26% on N, 5% on B", "3.94: up, empty, 76% on V, 14% on N, 10% on B", "4.93: up, empty, 59% on V, 24% on N, 16% on B", "5.05: up, empty, 61% on V, 27% on N, 12% on B", "5.24: up, empty, 58% on V, 27% on N, 15% on B", "4.87: down, empty, 74% on V, 15% on N, 11% on B", "4.99: down, empty, 71% on V, 16% on N, 13% on B", "5.65: down, empty, 49% on V, 27% on N, 24% on B"], "r²SCAN+rVV10 with spin–orbit coupling": ["1.51: filled", "1.72: filled", "2.62: empty", "3.69: empty", "4.03: empty", "4.31 (×2): empty", "4.44: empty", "4.80: empty", "4.84: empty", "4.87: empty", "5.14: empty"]}, "nearest_atoms": ["V 0.00 0.00 -1.91", "N 0.00 1.63 -1.07", "N 1.41 -0.82 -1.04", "N -1.41 -0.81 -1.04", "B -2.54 -0.02 -0.70", "B 2.55 -0.02 -0.70", "B -1.29 -2.20 -0.71", "B 1.29 -2.20 -0.72", "B 1.26 2.22 -0.72", "B -1.26 2.22 -0.72", "N 2.50 1.44 -0.66", "N -2.50 1.44 -0.66", "N 0.00 -2.89 -0.67"]}, {"charge": -1, "method": "HSE06", "net_spin_μB": 3, "structure": "One V lies 1.26 Å along the normal from a site of B, with 3 N at 1.92 Å. The sheet bends by 1.0 Å across the cell.", "largest_moments_μB": ["V 2.77"], "Bader_charges_e": ["V +1.19"], "one_electron_levels_in_the_gap_eV": {"HSE06": ["0.04 (×2): up, filled, 83% on N, 14% on B", "0.32: up, filled, 82% on N, 10% on B, 7% on V", "0.55 (×2): up, filled, 75% on N, 14% on B, 12% on V", "3.03 (×2): up, filled, 77% on V, 15% on N, 8% on B", "3.52: up, filled, 88% on V, 9% on N", "0.07 (×2): down, filled, 85% on N, 14% on B", "0.44: down, filled, 86% on N, 11% on B", "0.72 (×2): down, filled, 81% on N, 16% on B"], "r²SCAN+rVV10 with spin–orbit coupling": ["0.07 (×4): filled", "0.32: filled", "0.40: filled", "0.59 (×2): filled", "0.70 (×2): filled", "3.45: filled", "3.54 (×2): filled"]}, "charge_correction_eV": 0.93, "nearest_atoms": ["V 0.00 0.00 2.15", "N 1.43 -0.83 1.17", "N 0.00 1.65 1.17", "N -1.43 -0.83 1.17", "B -1.24 2.21 0.79", "B 1.29 -2.18 0.79", "B 2.53 -0.03 0.79", "B 1.24 2.21 0.79", "B -2.53 -0.03 0.79", "B -1.30 -2.18 0.79", "N 2.50 1.44 0.73", "N -2.50 1.44 0.73", "N 0.00 -2.89 0.74"]}], "run_times": ["r²SCAN+rVV10 single point in our DFT code (50 atoms): 9 s on 4 vCPUs (AMD EPYC).", "r²SCAN+rVV10 rough relaxations of the search, up to eight in turn, in our DFT code, 16 runs (50 atoms): 55 to 12,570 s each on 4 vCPUs (AMD EPYC, Intel Xeon).", "relaxations with a learned potential, and not DFT (50 atoms): 10 s on one shared H100.", "relaxations with the learned potential PET-MAD, and not DFT (50 atoms): 165 s on 16 vCPUs (AMD EPYC).", "r²SCAN+rVV10 single point in our DFT code, 6 runs (162 atoms): 28 to 284 s each on 16 vCPUs (AMD EPYC, Intel Xeon).", "r²SCAN+rVV10 relaxation in our DFT code, 6 runs (162 atoms): 83 to 1,613 s each on 16 vCPUs (AMD EPYC, Intel Xeon).", "HSE06 single point in our DFT code (162 atoms): 16 s on one H200.", "HSE06 relaxation in our DFT code, 4 runs (162 atoms): 357 to 2,416 s each on 16 vCPUs (AMD EPYC, Intel Xeon).", "HSE06 relaxation in our DFT code (162 atoms): 12 s on one H200.", "HSE06 search for a lower electronic state in our DFT code, 4 runs (162 atoms): 920 to 1,862 s each on 32 vCPUs (AMD EPYC, Intel Xeon).", "r²SCAN+rVV10 search for a lower electronic state in our DFT code, 4 runs (162 atoms): 474 to 1,047 s each on 16 vCPUs (AMD EPYC, AMD EPYC 9755, Intel Xeon 6975P-C).", "screened hybrid single point in our DFT code (162 atoms): 33 s on one H200.", "screened hybrid single point with a search for a lower electronic state in our DFT code, 4 runs (162 atoms): 481 to 7,468 s each on 32 vCPUs (AMD EPYC, AMD EPYC 9755, Intel Xeon).", "rev-vdW-DF2 single point in our DFT code (162 atoms): 27 s on 16 vCPUs (AMD EPYC).", "rev-vdW-DF2 relaxation with a search for a lower electronic state in our DFT code, 4 runs (162 atoms): 70 to 1,251 s each on 16 vCPUs (AMD EPYC, Intel Xeon).", "r²SCAN+rVV10 spin–orbit single point in our DFT code (162 atoms): 14 s on one H200.", "r²SCAN+rVV10 spin–orbit single point with a search for a lower electronic state in our DFT code, 4 runs (162 atoms): 166 to 1,363 s each on 32 vCPUs (AMD EPYC, AMD EPYC 9755, Intel Xeon)."]}